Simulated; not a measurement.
{"formula": "YZrRu2", "space_group": "P4/mmm", "property": "electric field gradients and quadrupole couplings", "method": {"name": "r²SCAN", "program": "dft", "known_error": "In our tests on 74 crystals, 83 quadrupole couplings of various elements lay typically 10% from the measured ones, and within 25% four times in five, though small ones can be far off."}, "notes": ["The gradients are for atoms at rest. Vzz is the tensor's principal value of largest size. A coupling is the size of eQVzz/h, for the isotope's tabulated quadrupole moment Q (Stone, IAEA, INDC(NDS)-0833, 2021)."], "caution": "Some of these results are doubtful; see the notes after them.", "structure": {"cell": {"a": 4.703, "c": 3.311}, "sites": [["Y", "1a", 0, 0, 0], ["Zr", "1c", 0.5, 0.5, 0], ["Ru", "2e", 0, 0.5, 0.5]], "relaxed_in": "r²SCAN", "starting_structure": "a calculated one from the Open Quantum Materials Database"}, "values": {"sites": {"Y": {"Vzz_1e21_V_per_m2": 2.74, "asymmetry": 0.0}, "Zr": {"Vzz_1e21_V_per_m2": -2.33, "asymmetry": 0.0, "isotope": "91Zr", "quadrupole_coupling_size_MHz": 9.93, "highest_NQR_line_MHz": 2.98}, "Ru": {"Vzz_1e21_V_per_m2": -0.89, "asymmetry": 0.84, "Vzz_axis": "at right angles to c", "isotope": "101Ru", "quadrupole_coupling_size_MHz": 9.95, "highest_NQR_line_MHz": 2.7}}}, "ground_state": {"method": "r²SCAN", "program": "dft", "energy_above_hull_meV_per_atom": 47, "magnetic_order": "none"}, "notes_on_the_results": {"notes": ["By Löwdin's projections, Ru's d orbitals hold 7.49 electrons, and dxy + dx²−y² − (dxz + dyz)/2 − dz² is +0.09, with z along the axis of Vzz. These counts move charge from anions to cations, so they compare only between sites with like neighbours, and to about 0.03 electron. A positive imbalance makes Vzz more positive, but uneven p orbitals, which aren't counted, often outweigh it.", "At Y and Zr, a coarser mesh of k-points may change the gradient by up to a quarter, or by 0.04 × 10²¹ V/m² where it is small.", "Where the asymmetry is near 1, Vzz's sign and axis say little.", "The remaining notes are on the crystal's structure and ground state.", "The crystal lies 47 meV per atom above another structure of this formula, one from OQMD in space group P4/mmm too but with its atoms arranged differently."]}, "run_times": {"this_property": ["r²SCAN single point with electric field gradients (4 atoms, 13,294 k-points): 20 s on 16 vCPUs (Intel Xeon).", "r²SCAN single point with electric field gradients (4 atoms, 5,408 k-points): 37 s on 4 vCPUs (Intel Xeon).", "r²SCAN single point (4 atoms, 2,744 k-points): 31 s on 4 vCPUs (Intel Xeon).", "Together these used 9.9 vCPU-minutes."]}}